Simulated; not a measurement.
{"fragment": "CH4", "formula": "CH4", "covered_by": "CH3*, 8 in the cell, or 6.8 a nm²", "face": "CoSi(100)", "about": "Part of a network of reactions for the thermal atomic layer deposition of CoSi on itself. The slab was cut from the crystal at rev-vdW-DF2's lattice (a = 4.419 Å), and is 7.5 Å thick, with its lowest 50% of atoms held and Co and Si outermost. In rev-vdW-DF2 it had the lowest surface energy, by only 1 to 3%, of 29 endings of 6 low-index faces that aren't polar, each in its smallest cell, at chemical potentials midway between those of the film's equilibria with its two neighbouring solids. In rev-vdW-DF2's tests of this slab with Cl, CO and an adatom, a finer k-mesh than the energies' moved an energy of adsorption by up to 0.008 eV (0.5%), a wider cell (where the site was the same) by 0.005 eV (0.3%), and more held layers by 0.01 eV (0.7%), where the percentages are of those energies' mean size. The clean slab has no moment in rev-vdW-DF2, but r²SCAN+rVV10 has a magnetic state that is 20 meV an atom lower, which isn't used.", "method": "Plane-wave PAW DFT in our DFT code. rev-vdW-DF2 made the structures and vibrations, from starts that learned potentials proposed, and r²SCAN+rVV10, optB88-vdW and RPBE are single points on those structures. optB88-vdW is close kin to rev-vdW-DF2, so their agreement shows little. RPBE has no dispersion, so it binds large fragments too weakly, to the slab and to each other. A star marks what is adsorbed. Energies are electronic, with no zero-point energy unless they say so. PET-MAD ran with D3 dispersion. The slab is Co48Si48, with its lowest 48 atoms held, in a cell of 1.17 nm² by 27.5 Å, with a dipole correction. Its k-mesh is 2×2 shifted for structures and 3×3 for energies, which are extrapolated from a Gaussian smearing of 0.2 eV. Each energy had a search for lower electronic states. rev-vdW-DF2's also tested for a magnet, and the other methods have spin only where it found one. In a bond or a structure the slab's atoms are marked (s) and the layer's (l), and z is from the slab's highest atom under the layer alone. Atoms count as bonded within 1.22 times the sum of their covalent radii plus 0.1 Å, and hollows of different stacking aren't told apart. Wavenumbers are with the slab held still, so by the reduced mass the stretch of a bond to one of its atoms is too low, by up to about half where that atom is much the lighter. The layer is held still too, so the stretch of a heavy atom's bond to one of its light atoms can be several times too low. The layer's copies are spectators, and whatever the equation names is added to them. Every structure has that same count, which stay whole on the slab but are arranged anew, and its energy is taken against the layer alone, as its own search arranged it, which needn't be the lowest way. What is added can squeeze the spectators into the rest of a small cell, which can cost more than on a wide face at this coverage. Only a metal atom that is added, bare or in a complex, may bond to spectators, and not if one of its ligands is their like. Any other bond to one counts as another species, and so as another step. Whether such a layer would form, or last at a process's temperature, isn't tested here.", "the_layer_alone_in_rev-vdW-DF2": {"copies_by_their_bonds": {"C to 1 Co and 1 Si; H to 1 Co": 4, "C to 1 Co": 2, "C to 1 Si": 2}}, "known_errors": ["Against 9 binding energies of H, O and small molecules on Ru, Rh and Ir, derived from measurements, the mean absolute error was 0.33 eV (29% of the mean size) in rev-vdW-DF2, 0.49 (43%) in r²SCAN+rVV10, 0.33 (29%) in optB88-vdW and 0.29 (25%) in RPBE. In rev-vdW-DF2, all of them were too strong. RPBE's error is mostly that of NH₃ and two alkanes, which it binds too weakly or not at all. In rev-vdW-DF2, 7 differences between them of over 0.2 eV (0.61 on average) were 25% off, and 100% had the right sign. So rev-vdW-DF2 missed our pass mark (0.2 eV and 25%, with differences under 50% off and 85% right in sign). Trends between faces are barely tested. No measured case had a halogen, a precursor or a large ligand, or was on Mo or a compound.", "That check is of clean faces. Among spectators only two values were checked, water's binding among O on Ru and CO's barrier to burning among O on Rh (with 0.44 of a layer, against the measured 0.5), and the mean absolute error was 0.18 eV (20% of the mean size) in rev-vdW-DF2, 0.33 (37%) in r²SCAN+rVV10, 0.18 (21%) in optB88-vdW and 0.27 (30%) in RPBE. These are too few for a pass.", "A lower arrangement may exist. A fragment that is no step's reactant has seldom had such a start.", "Of 161 random states and tops on covered faces, a search twice as long from another seed found one lower by over 0.1 eV for 29 (18%), by 1.12 eV at most, and only a higher one for 25. It found one for 1 of the 2 that had none.", "In 14 random cases with no spin in the narrower cells, VASP's r²SCAN+rVV10 gave the saddles' heights over their two ends within 0.008 eV of this program's on average (1.0% of their mean size), and 0.04 eV at worst."], "search": "The learned potential PET-MAD relaxed 68 starts, and then 32 changes to the lowest. Another learned potential relaxed the lowest again. DFT relaxed 5 of the proposed structures.", "reaction": "CH4(g) → CH4*", "its_energy_eV": {"covered": {"rev-vdW-DF2": -0.18, "r²SCAN+rVV10": -0.21, "optB88-vdW": -0.24, "RPBE": 0.13, "range": "0.37 eV, 195% of their mean size (0.06 eV without RPBE)", "signs": "differ, but only by RPBE's"}, "clean": {"rev-vdW-DF2": -0.22, "r²SCAN+rVV10": -0.3, "optB88-vdW": -0.24, "RPBE": 0.13}}, "rise_from_the_clean_face_eV": {"rev-vdW-DF2": 0.04, "r²SCAN+rVV10": 0.09, "optB88-vdW": 0.0, "RPBE": 0.0, "range": "0.09 eV, of values near zero (0.09 eV without RPBE)", "signs": "too near zero to tell"}, "in_rev-vdW-DF2": {"bonded": "it lies clear of the slab", "bonded_on_the_clean_face": "no bond to the slab", "bonds_to_the_slab_Å": "none, and the nearest contact is 3.58 Å", "own_bonds_Å": {"C1–H2": 1.1, "C1–H3": 1.1, "C1–H4": 1.1, "C1–H5": 1.1}, "bader_charge_e": -0.01, "bader_charges_e": {"C1": -0.01, "H2": -0.0, "H3": 0.0, "H4": 0.0, "H5": -0.0}, "work_function_eV": {"the_layer_alone": 4.32, "with_it": 4.28}, "wavenumbers_cm-1": "40 59 76 82 159 172 1289 1289 1290 1506 1506 2936 3036 3051 3054", "to_the_nearest_spectators_Å": ["H4–H(l) 2.46", "H5–H(l) 2.54", "H5–H(l) 2.59"], "structure_Å": "C1 0.00 0.00 3.75; H2 -0.14 -1.05 4.04; H3 -0.83 0.60 4.14; H4 0.95 0.37 4.15; H5 0.02 0.07 2.65; H(l) 2.19 1.33 2.25; H(l) 2.21 -1.06 2.02; H(l) -0.39 -2.20 1.46"}, "run_times": ["a search for a fragment's layers with the learned potential PET-MAD (168 atoms): 8,293 s on 16 vCPUs (AMD EPYC).", "anneals by molecular dynamics, and relaxations with a learned potential, and not DFT (128 atoms): 125 s on one shared H100.", "relaxations with a learned potential, and not DFT, 2 runs (128 to 133 atoms): 2 s each on one shared H100.", "rev-vdW-DF2 relaxation of a slab in our DFT code, 9 runs (128 to 133 atoms): 115 to 713 s each on 16 vCPUs (AMD EPYC, Intel Xeon).", "rev-vdW-DF2 single point on a slab in our DFT code, with a search for lower electronic states, 4 runs (128 to 133 atoms): 27 to 1,080 s each on 16 vCPUs (AMD EPYC, Intel Xeon).", "a search for a fragment's poses with the learned potential PET-MAD (101 atoms): 212 s on 16 vCPUs (AMD EPYC).", "a search for a fragment's poses among spectators with the learned potential PET-MAD (133 atoms): 995 s on 16 vCPUs (Intel Xeon).", "r²SCAN+rVV10 single point on a slab in our DFT code, with a search for lower electronic states, 2 runs (128 to 133 atoms): 209 to 294 s each on 16 vCPUs (Intel Xeon).", "optB88-vdW single point on a slab in our DFT code, with a search for lower electronic states, 2 runs (128 to 133 atoms): 66 to 188 s each on 16 vCPUs (AMD EPYC, Intel Xeon).", "RPBE single point on a slab in our DFT code, with a search for lower electronic states, 2 runs (128 to 133 atoms): 54 to 105 s each on 16 vCPUs (AMD EPYC, Intel Xeon).", "rev-vdW-DF2 force constants of an adsorbate by finite differences in our DFT code (133 atoms): 530 s on 16 vCPUs (AMD EPYC)."]}